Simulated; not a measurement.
{"subject": "A step of wet etching: the Ge–Ge bond of Ge(GeH₃)(OH)₂–GeH₃, attacked in water by HF₂⁻, with no further water molecules", "context": "The cluster is a free molecule that stands for one site of germanium, with no lattice to hold it. The etchant is met in buffered and dilute HF. Clusters and etchants are crossed systematically, so this needn't be a workable etch, and one step's rate isn't a film's etch rate.", "cluster_smiles": "[OH][Ge:1]([OH])([GeH3])[GeH3:2]", "etchant_smiles": "[F-:3].F", "numbered_atoms": "1 is the centre, 2 leaves it, and 3 or an atom like it attacks. Protons on N, O, S and halogens are free to move, so the names are of the starting forms.", "total_charge": -1, "method": {"search": "A learned potential (OrbMol-v2), with a correction for the solvent that we fitted to DFT, searched at random for the complexes, intermediates and saddles, with protons passing directly or by way of the other molecules. It kept only paths on which the named etchant breaks the named bond, though a water may bind the centre too, and which leave the cluster's other bonds whole. So an attack by another of the molecules, on another bond or on a capping group may be faster. Most of that search ran on a quicker network that we taught to copy the potential, which then refined the lowest. All structures are closed shells, so no path by way of radicals, or of the solid's own electrons and holes, was searched.", "structures_and_vibrations": "B3LYP-D4 in PySCF, in a C-PCM continuum of water with SMD's radii (but at least 2 Å for metals), then converged the lowest candidates, followed each saddle downhill to both its ends by relaxations in short steps, and gave the vibrations, by differences of its forces. Its basis is def2-SVP on H to F, and def2-TZVP on heavier atoms without the main groups' f functions, with diffuse functions on N, chalcogens and halogens. Every structure, vibration and energy here is from DFT or beyond. ", "energies": "Final energies are single points by PySCF, in the def2-TZVPD basis with density fitting, in SMD's continuum of water at 25 °C, with SMD18's radii for Br and I and at least 2 Å for each metal. Elements past Kr have def2's scalar-relativistic core potentials, and there is no other relativity, no spin–orbit coupling and no counterpoise correction. The second continuum is C-PCM, with 1.2 times the van der Waals radii (1.32 Å for H, and at least 2.4 Å for metals) and no surface tensions. The values in a vacuum are on the same structures. There most ions with two or more negative charges don't bind their last electrons, which only the basis holds in. CCSD(T) is a composite estimate of its basis limit in a vacuum, with ωB97M-V's solvation energy added: Hartree–Fock in quadruple zeta, MP2's correlation extrapolated from triple and quadruple zeta (both by PySCF), and Psi4's DLPNO-CCSD(T) less its local MP2 in triple zeta, with its normal cut-offs, but for a tight one on pairs and looser ones on triples. The bases are jun-cc-pV(n+d)Z for H, B to F and Al to Cl, cc-pwCVnZ for the d block, and aug-cc-pwCVnZ less its highest diffuse shell for the heavier p block, with core potentials from Cu on. The d block's outer cores and the heavier p block's d shells are correlated, and other cores are frozen. On 14 small reactions of ours, the local approximation was 0.014 eV (0.6% of their mean size) from canonical CCSD(T) on average, and at most 0.04 eV (3%), and bound every complex a little too weakly.", "charges_and_bond_orders": "Charges, Wiberg's bond orders (both in intrinsic atomic orbitals) and frontier levels are ωB97M-V's in SMD. Atoms are numbered by their lines in that point's own structure, and angles are in degrees.", "free_energies": "A free energy adds to each method's energy the zero-point and thermal terms of a rigid rotor and harmonic oscillator, with Grimme's free-rotor entropy for soft modes, at 1 mol/L. Each state is the lowest arrangement that was found for it, with no symmetry number or entropy of conformers, so values are for one bond. Changes of conformer and of hydrogen bonds, the moves of protons away from an intermediate's centre or within the reactants' and products' complexes, and a metal's uptake of water are all taken to be fast.", "barriers_and_rates": "The barrier is the largest rise in free energy along the path, from the separate reactants, their complex, or any intermediate that is reached before that rise's top. B3LYP-D4, with estimated thermal terms, judges which minima off the path are so reached. But where such a minimum seemed deep enough to raise the barrier, and its way in lay within about 30 kJ/mol of that top, ωB97M-V at 25 °C settles it for all methods. Every method's barrier is along the path that is lowest by ωB97M-V, which needn't be its own lowest. Rates are Eyring's, with no tunnelling or recrossing. The continuum is that of pure water at 25 °C at every temperature, which is a rough stand-in for a hot or concentrated bath, and its own entropy is counted in the energy. Bringing molecules together costs a gas's entropy here, so a barrier from the separate reactants probably grows too fast with temperature, by roughly 15 kJ/mol in 100 K, and these rates give no reliable activation energy."}, "known_errors": "These calculations missed their check against measurements, in every method. On 31 measured rates of molecules in water, ωB97M-V's barriers are 13 kJ/mol (17%) off on average, which is over a hundredfold in rate. It orders 49 of 53 clearly different pairs of molecules' rates rightly, but its differences are about as far off as the measured ones are large. Against 19 etch rates of Si, Ge and their compounds, each taken as one site's barrier, it's 27 kJ/mol (30%) off, and orders only 16 of 21 clear pairs rightly, so it doesn't predict selectivities. Its 22 activation energies are 30 kJ/mol (51%) too low on average. No molecule tested an oxidation, fluoride's attack on Si, or any bond of Si or Ge but Si–O, and nothing tested HfO₂, ZrO₂, a low-k film or any III–V compound but AlN. For bonds of Ge, ωB97M-V rightly makes SiGe slower than Si in TMAH, but with a barrier 40 kJ/mol (46%) too high. That of Ge in H₂O₂ is 57 (83%) too high, which wrongly makes it slower than Si there, though it really etches far faster. The continuum alone hydrates a small ion too weakly, so with few waters the separate reactants lie too high, by tens of kJ/mol where there are none, and the levels above them are too low. The barrier can still be much higher, with so little water to carry a proton or hydrate the group that leaves. In our own tests, three new searches in place of the one, with an earlier and less thorough way of following them up, moved 102 barriers by 4 kJ/mol (6%) on average, 13 of them by over 10, and by at most 26. Converging and vibrating the structures again in a triple-zeta basis on every atom moved 21 smaller cases' barriers by 1.2 kJ/mol (1.4%) on average, and by at most 4. The forces leave out the grid's response. Adding it, on a finer grid, moved 34 structures' free energies by 0.3 kJ/mol on average (0.4% of a typical barrier), and by at most 3.", "separate_reactants": {"about": "The zero of every level is the cluster alone at 1 mol/L, and the etchant together with its waters at 1 mol/L, each in the continuum.", "cluster": {"centre": "Ge2", "centre's_charge": 0.92, "centre's_neighbours": [{"atoms": "Ge2–Ge5", "group": "GeH₃, which leaves", "length_ang": 2.448, "bond_order": 0.93, "charge": 0.25}, {"atoms": "Ge2–O1", "group": "OH", "length_ang": 1.833, "bond_order": 0.74, "charge": -0.89, "hydrogen_bonds_accepted": 0, "angle_from_the_leaving_atom": 109}, {"atoms": "Ge2–O3", "group": "OH", "length_ang": 1.833, "bond_order": 0.74, "charge": -0.89, "hydrogen_bonds_accepted": 0, "angle_from_the_leaving_atom": 109}, {"atoms": "Ge2–Ge4", "group": "GeH₃", "length_ang": 2.439, "bond_order": 0.95, "charge": 0.28, "angle_from_the_leaving_atom": 123}], "highest_filled_eV": -9.224, "lowest_empty_eV": 0.907}, "etchant_with_its_waters": {"molecules": "HF₂⁻", "highest_filled_eV": -11.583}}, "mechanism": "associative: the centre takes a new group, and the bond breaks afterwards", "lowest_path_found": [{"point": "the reactants' complex", "molecules": "Ge₃H₈O₂ + HF₂⁻", "free_energy_at_25_C_kJ_per_mol": {"ωB97M-V": 4.4, "PBE0-D3(BJ)": 4.2, "r²SCAN-D4": -2.9, "LC-ωPBE-D3(BJ)": 9.7, "ωB97M-V in C-PCM": 2.7}, "energy_without_thermal_terms_by_ωB97M-V_kJ_per_mol": -39.9, "centre": "Ge2", "centre's_charge": 0.92, "centre's_neighbours": [{"atoms": "Ge2–Ge5", "group": "GeH₃, which leaves", "length_ang": 2.438, "bond_order": 0.95, "charge": 0.28}, {"atoms": "Ge2–O1", "group": "OH", "length_ang": 1.825, "bond_order": 0.75, "charge": -0.91, "hydrogen_bonds_accepted": 0, "angle_from_the_leaving_atom": 106}, {"atoms": "Ge2–O3", "group": "OH", "length_ang": 1.826, "bond_order": 0.75, "charge": -0.91, "hydrogen_bonds_accepted": 0, "angle_from_the_leaving_atom": 106}, {"atoms": "Ge2–Ge4", "group": "GeH₃", "length_ang": 2.45, "bond_order": 0.92, "charge": 0.23, "angle_from_the_leaving_atom": 120}]}, {"point": "saddle 1", "what": "Between the two ends of its descents, Ge2–F6 forms.", "unstable_mode_per_cm": "89i", "that_mode_mostly_changes": ["Ge2–F6"], "free_energy_at_25_C_kJ_per_mol": {"ωB97M-V": 54.2, "PBE0-D3(BJ)": 59.1, "r²SCAN-D4": 50.1, "LC-ωPBE-D3(BJ)": 61.7, "ωB97M-V in C-PCM": 47.0}, "energy_without_thermal_terms_by_ωB97M-V_kJ_per_mol": 7.7, "centre": "Ge2", "centre's_charge": 0.95, "centre's_neighbours": [{"atoms": "Ge2–Ge5", "group": "GeH₃, which leaves", "length_ang": 2.438, "bond_order": 0.93, "charge": 0.26}, {"atoms": "Ge2–O1", "group": "OH", "length_ang": 1.852, "bond_order": 0.67, "charge": -0.81, "hydrogen_bonds_accepted": 1, "angle_from_the_leaving_atom": 110}, {"atoms": "Ge2–O3", "group": "OH", "length_ang": 1.853, "bond_order": 0.68, "charge": -0.91, "hydrogen_bonds_accepted": 0, "angle_from_the_leaving_atom": 108}, {"atoms": "Ge2–Ge4", "group": "GeH₃", "length_ang": 2.44, "bond_order": 0.92, "charge": 0.25, "angle_from_the_leaving_atom": 122}, {"atoms": "Ge2–F6", "group": "F", "length_ang": 2.522, "bond_order": 0.13, "charge": -0.81, "hydrogen_bonds_accepted": 1, "angle_from_the_leaving_atom": 80}]}, {"point": "intermediate 1", "what": "an adduct", "molecules": "Ge₃H₈O₂F⁻ + HF", "free_energy_at_25_C_kJ_per_mol": {"ωB97M-V": 25.0, "PBE0-D3(BJ)": 30.7, "r²SCAN-D4": 18.5, "LC-ωPBE-D3(BJ)": 33.3, "ωB97M-V in C-PCM": 16.4}, "energy_without_thermal_terms_by_ωB97M-V_kJ_per_mol": -16.6, "centre": "Ge2", "centre's_charge": 0.98, "centre's_neighbours": [{"atoms": "Ge2–Ge5", "group": "GeH₃, which leaves", "length_ang": 2.442, "bond_order": 0.92, "charge": 0.24}, {"atoms": "Ge2–O1", "group": "OH", "length_ang": 1.837, "bond_order": 0.71, "charge": -0.9, "hydrogen_bonds_accepted": 0, "angle_from_the_leaving_atom": 117}, {"atoms": "Ge2–O3", "group": "OH", "length_ang": 2.049, "bond_order": 0.42, "charge": -0.82, "hydrogen_bonds_accepted": 1, "angle_from_the_leaving_atom": 92}, {"atoms": "Ge2–Ge4", "group": "GeH₃", "length_ang": 2.444, "bond_order": 0.92, "charge": 0.23, "angle_from_the_leaving_atom": 127}, {"atoms": "Ge2–F6", "group": "F", "length_ang": 1.979, "bond_order": 0.38, "charge": -0.7, "hydrogen_bonds_accepted": 0, "angle_from_the_leaving_atom": 89}]}, {"point": "saddle 2", "what": "Between the two ends of its descents, Ge2–Ge5 breaks.", "unstable_mode_per_cm": "25i", "that_mode_mostly_changes": ["Ge2–Ge5"], "free_energy_at_25_C_kJ_per_mol": {"ωB97M-V": 96.2, "PBE0-D3(BJ)": 103.3, "r²SCAN-D4": 93.5, "LC-ωPBE-D3(BJ)": 120.6, "ωB97M-V in C-PCM": 90.4}, "energy_without_thermal_terms_by_ωB97M-V_kJ_per_mol": 58.5, "centre": "Ge2", "centre's_charge": 1.39, "centre's_neighbours": [{"atoms": "Ge2–Ge5", "group": "GeH₃, which leaves", "length_ang": 3.746, "bond_order": 0.05, "charge": -0.4}, {"atoms": "Ge2–O1", "group": "OH", "length_ang": 1.797, "bond_order": 0.76, "charge": -0.88, "hydrogen_bonds_accepted": 0, "angle_from_the_leaving_atom": 88}, {"atoms": "Ge2–O3", "group": "OH", "length_ang": 1.818, "bond_order": 0.7, "charge": -0.81, "hydrogen_bonds_accepted": 1, "angle_from_the_leaving_atom": 63}, {"atoms": "Ge2–Ge4", "group": "GeH₃", "length_ang": 2.442, "bond_order": 0.9, "charge": 0.3, "angle_from_the_leaving_atom": 80}, {"atoms": "Ge2–F6", "group": "F", "length_ang": 1.785, "bond_order": 0.61, "charge": -0.59, "hydrogen_bonds_accepted": 0, "angle_from_the_leaving_atom": 160}]}, {"point": "intermediate 2", "what": "an intermediate with the bond broken and a new group on the centre", "molecules": "Ge₂H₅O₂F + GeH₃⁻ + HF", "free_energy_at_25_C_kJ_per_mol": {"ωB97M-V": 89.8, "PBE0-D3(BJ)": 96.0, "r²SCAN-D4": 86.1, "LC-ωPBE-D3(BJ)": 113.4, "ωB97M-V in C-PCM": 85.4}, "energy_without_thermal_terms_by_ωB97M-V_kJ_per_mol": 55.2, "centre": "Ge2", "centre's_charge": 1.4, "centre's_neighbours": [{"atoms": "Ge2–Ge5", "group": "GeH₃, which leaves", "length_ang": 4.169, "bond_order": 0, "charge": -0.39}, {"atoms": "Ge2–O1", "group": "OH", "length_ang": 1.79, "bond_order": 0.79, "charge": -0.87, "hydrogen_bonds_accepted": 0, "angle_from_the_leaving_atom": 142}, {"atoms": "Ge2–O3", "group": "OH", "length_ang": 1.798, "bond_order": 0.74, "charge": -0.81, "hydrogen_bonds_accepted": 1, "angle_from_the_leaving_atom": 49}, {"atoms": "Ge2–Ge4", "group": "GeH₃", "length_ang": 2.441, "bond_order": 0.91, "charge": 0.29, "angle_from_the_leaving_atom": 73}, {"atoms": "Ge2–F6", "group": "F", "length_ang": 1.8, "bond_order": 0.58, "charge": -0.6, "hydrogen_bonds_accepted": 0, "angle_from_the_leaving_atom": 104}]}, {"point": "saddle 3", "what": "Between the two ends of its descents, H9 moves from O3 to Ge5 and H16 moves from F7 to O3.", "unstable_mode_per_cm": "1353i", "that_mode_mostly_changes": ["O3–H9", "Ge5–H9"], "free_energy_at_25_C_kJ_per_mol": {"ωB97M-V": 101.6, "PBE0-D3(BJ)": 100.9, "r²SCAN-D4": 84.6, "LC-ωPBE-D3(BJ)": 116.7, "ωB97M-V in C-PCM": 95.5}, "energy_without_thermal_terms_by_ωB97M-V_kJ_per_mol": 78.4, "centre": "Ge2", "centre's_charge": 1.37, "centre's_neighbours": [{"atoms": "Ge2–Ge5", "group": "GeH₃, which leaves", "length_ang": 4.17, "bond_order": 0, "charge": -0.12}, {"atoms": "Ge2–O1", "group": "OH", "length_ang": 1.802, "bond_order": 0.77, "charge": -0.88, "hydrogen_bonds_accepted": 0, "angle_from_the_leaving_atom": 69}, {"atoms": "Ge2–O3", "group": "OH", "length_ang": 1.769, "bond_order": 0.84, "charge": -0.87, "hydrogen_bonds_accepted": 1, "angle_from_the_leaving_atom": 42}, {"atoms": "Ge2–Ge4", "group": "GeH₃", "length_ang": 2.435, "bond_order": 0.92, "charge": 0.3, "angle_from_the_leaving_atom": 152}, {"atoms": "Ge2–F6", "group": "F", "length_ang": 1.809, "bond_order": 0.56, "charge": -0.61, "hydrogen_bonds_accepted": 0, "angle_from_the_leaving_atom": 98}], "other_changing_bonds": [{"atoms": "O3–H9", "length_ang": 1.246, "bond_order": 0.38}, {"atoms": "O3–H16", "length_ang": 1.38, "bond_order": 0.29}, {"atoms": "Ge5–H9", "length_ang": 1.848, "bond_order": 0.55}, {"atoms": "F7–H16", "length_ang": 1.027, "bond_order": 0.53}]}, {"point": "the products' complex", "molecules": "Ge₂H₅O₂F₂⁻ + GeH₄", "free_energy_at_25_C_kJ_per_mol": {"ωB97M-V": -24.4, "PBE0-D3(BJ)": 0.5, "r²SCAN-D4": -22.7, "LC-ωPBE-D3(BJ)": -11.1, "ωB97M-V in C-PCM": -27.2}, "energy_without_thermal_terms_by_ωB97M-V_kJ_per_mol": -65.0, "centre": "Ge2", "centre's_charge": 1.42, "centre's_neighbours": [{"atoms": "Ge2–Ge5", "group": "GeH₄, which leaves", "length_ang": 4.332, "bond_order": 0, "charge": 0.38}, {"atoms": "Ge2–O1", "group": "OH", "length_ang": 1.823, "bond_order": 0.71, "charge": -0.9, "hydrogen_bonds_accepted": 0}, {"atoms": "Ge2–O3", "group": "OH", "length_ang": 1.821, "bond_order": 0.71, "charge": -0.89, "hydrogen_bonds_accepted": 0}, {"atoms": "Ge2–Ge4", "group": "GeH₃", "length_ang": 2.436, "bond_order": 0.89, "charge": 0.21}, {"atoms": "Ge2–F6", "group": "F", "length_ang": 1.934, "bond_order": 0.42, "charge": -0.69, "hydrogen_bonds_accepted": 0}, {"atoms": "Ge2–F7", "group": "F", "length_ang": 1.898, "bond_order": 0.44, "charge": -0.68, "hydrogen_bonds_accepted": 0}], "imaginary_modes_counted_as_real_per_cm": ["14i"]}], "barrier": {"at_25_C_kJ_per_mol": {"ωB97M-V": 101.6, "PBE0-D3(BJ)": 103.3, "r²SCAN-D4": 96.4, "LC-ωPBE-D3(BJ)": 120.6, "ωB97M-V in C-PCM": 95.5}, "range_over_the_methods_kJ_per_mol": 25.1, "that_range_as_percent_of_ωB97M-V's_barrier": 25, "by_ωB97M-V_it_runs": "from the separate reactants to saddle 3", "its_parts_by_ωB97M-V_kJ_per_mol": {"energy_in_a_vacuum": -50.4, "the_continuum": 128.7, "zero_point_energy": -11.9, "thermal_enthalpy": 2.3, "minus_T_times_entropy": 32.9}, "the_same_rise_by_the_structures'_B3LYP-D4_kJ_per_mol": 111.1}, "rates": [{"celsius": 25, "barrier_by_ωB97M-V_kJ_per_mol": 101.6, "log10_of_the_rate_per_second_with_1_mol_per_L_of_etchant": {"ωB97M-V": -5.0, "PBE0-D3(BJ)": -5.3, "r²SCAN-D4": -4.1, "LC-ωPBE-D3(BJ)": -8.3, "ωB97M-V in C-PCM": -3.9}, "log10_of_the_dilute_rate_constant_from_the_separate_reactants_by_ωB97M-V_L_per_mol_s": -5.0}, {"celsius": 80, "barrier_by_ωB97M-V_kJ_per_mol": 108.4, "log10_of_the_rate_per_second_with_1_mol_per_L_of_etchant": {"ωB97M-V": -3.2, "PBE0-D3(BJ)": -3.4, "r²SCAN-D4": -2.0, "LC-ωPBE-D3(BJ)": -6.0, "ωB97M-V in C-PCM": -2.3}}], "net_reaction": {"about": "That bond's reaction with the neutral reagent, between separate molecules in the continuum with no explicit water, each at 1 mol/L but for water, which is pure. Against eight measured equilibria, ωB97M-V's net reactions are 28 kJ/mol (109%) too favourable for the four in which HF replaces a borate's OH, and 6 (47%) off on average for the rest. Against the NBS tables (Wagman et al., J. Phys. Chem. Ref. Data 11, Suppl. 2, 1982), ωB97M-V in SMD hydrates a lone HF 14 kJ/mol (43%) too weakly, and a water 4 kJ/mol (16%) too strongly, which by itself makes the side with HF too high.", "smiles": "F + [OH][Ge]([OH])([GeH3])[GeH3] >> [GeH4] + [OH][Ge]([OH])([F])[GeH3]", "free_energy_at_25_C_kJ_per_mol": {"ωB97M-V": -57.6, "PBE0-D3(BJ)": -43.6, "r²SCAN-D4": -58.6, "LC-ωPBE-D3(BJ)": -52.6, "CCSD(T)": -48.6, "ωB97M-V in C-PCM": -55.9}, "energy_without_thermal_terms_by_ωB97M-V_kJ_per_mol": -48.8}, "other_saddles_or_held_points": {"about": "These are the structures' own B3LYP-D4 energies, with no thermal terms, above the reactants' complex. None is on the paths above.", "list": [{"between": ["the reactants' complex", "an adduct"], "is_a_saddle": true, "energy_kJ_per_mol": 50.9, "changing_bonds_ang": ["Ge–F 2.74", "O–H 1.44", "F–H 1.00"]}, {"between": ["intermediate 2", "a side reaction's product"], "is_a_saddle": true, "energy_kJ_per_mol": 120.3, "changing_bonds_ang": ["O–H 1.47", "Ge–Ge 3.50", "F–H 0.99"]}, {"between": ["intermediate 2", "an adduct"], "is_a_saddle": true, "energy_kJ_per_mol": 122.7, "changing_bonds_ang": ["Ge–Ge 3.30", "O–H 1.48", "F–H 0.99"]}, {"between": ["the reactants' complex", "intermediate 2"], "is_a_saddle": true, "energy_kJ_per_mol": 134.8, "changing_bonds_ang": ["Ge–Ge 3.70", "Ge–F 1.84"]}]}, "starts_in_the_search": 9802, "doubts": ["Some of these results are doubtful; see the notes after them."], "series": ["Ge–GeH₃, with OH or GeH₃ on the centre, in which what changes is the number of GeH₃ groups on the centre", "Ge(GeH₃)–GeH₃, with H or OH on the centre, in which what changes is the number of OH groups on the centre", "Ge(GeH₃)–GeH₃, with OH or F on the centre, in which what changes is the number of F groups on the centre", "M(OH)₂ with two M′H₃ groups, one of which leaves, in which what changes is the elements M and M′", "Ge(GeH₃)(OH)₂–GeH₃ with each etchant"], "structures_ang": {"the separate cluster": ["O -1.349 -1.132 1.211", "Ge -0.415 0.057 0.174", "O -1.645 1.314 -0.341", "Ge 1.050 1.229 1.732", "Ge 0.430 -1.097 -1.813", "H -1.805 -1.797 0.670", "H -2.152 1.022 -1.116", "H 0.211 1.858 2.860", "H 2.054 0.228 2.332", "H 1.812 2.332 0.977", "H 1.154 -0.086 -2.721", "H 1.410 -2.206 -1.389", "H -0.755 -1.722 -2.577"], "the reactants' complex": ["O -0.041 0.584 -1.718", "Ge -0.076 0.498 0.105", "O -1.738 -0.124 0.532", "Ge 1.596 -1.131 0.849", "Ge 0.021 2.801 0.898", "F -1.927 -2.507 -0.773", "F -0.566 -1.955 -2.525", "H -0.163 -0.318 -2.095", "H -1.866 -1.021 0.143", "H 1.229 -2.540 0.342", "H 2.984 -0.745 0.302", "H 1.658 -1.154 2.390", "H -0.133 2.823 2.430", "H 1.382 3.414 0.519", "H -1.111 3.626 0.256", "H -1.250 -2.251 -1.655"], "saddle 1": ["O -1.362 -1.156 -0.274", "Ge -0.181 0.268 -0.184", "O -1.542 1.525 -0.237", "Ge 0.874 0.397 2.012", "Ge 1.094 0.435 -2.256", "F 0.992 -1.964 -0.155", "F -3.074 -1.413 1.416", "H -0.681 -1.880 -0.236", "H -1.192 2.426 -0.157", "H 0.349 -0.749 2.899", "H 2.403 0.267 1.872", "H 0.554 1.743 2.700", "H 0.664 -0.692 -3.215", "H 0.847 1.795 -2.946", "H 2.599 0.300 -1.958", "H -2.344 -1.302 0.718"], "intermediate 1": ["O -1.428 -1.781 0.689", "Ge -0.255 -0.600 -0.087", "O -0.920 0.747 1.308", "Ge 2.040 -0.666 0.754", "Ge -1.098 0.768 -1.925", "F 0.186 -2.023 -1.390", "F 0.156 2.842 1.228", "H -1.345 -2.622 0.213", "H -0.812 0.397 2.206", "H 3.001 -0.055 -0.288", "H 2.198 0.116 2.075", "H 2.470 -2.129 0.996", "H 0.031 1.020 -2.947", "H -2.228 0.000 -2.645", "H -1.651 2.131 -1.460", "H -0.344 1.855 1.273"], "saddle 2": ["O -1.448 1.087 1.414", "Ge -0.128 -0.131 1.350", "O 1.380 0.710 0.780", "Ge -0.601 -2.351 0.449", "Ge 0.160 0.594 -2.314", "F 0.261 -0.168 3.092", "F 2.094 2.854 1.760", "H -1.928 1.135 0.570", "H 1.273 0.772 -0.217", "H -1.592 -2.141 -0.700", "H 0.739 -2.916 -0.033", "H -1.205 -3.179 1.592", "H 0.443 1.659 -3.472", "H -1.431 0.759 -2.357", "H 0.190 -0.681 -3.276", "H 1.793 1.996 1.362"], "intermediate 2": ["O -0.568 0.651 2.927", "Ge 0.064 -0.221 1.497", "O 0.835 1.149 0.625", "Ge -1.359 -1.756 0.240", "Ge 0.969 0.287 -2.541", "F 1.493 -1.092 2.158", "F 0.282 3.514 1.042", "H -1.176 0.106 3.453", "H 0.916 0.951 -0.372", "H -2.374 -0.882 -0.504", "H -0.434 -2.518 -0.713", "H -2.030 -2.679 1.265", "H 1.553 1.118 -3.776", "H -0.393 -0.117 -3.273", "H 1.732 -1.069 -2.908", "H 0.491 2.558 0.879"], "saddle 3": ["O 1.076 -0.814 -1.458", "Ge 0.865 0.659 -0.440", "O -0.634 0.496 0.486", "Ge 2.915 1.333 0.689", "Ge -2.669 -1.546 -0.633", "F 0.448 1.906 -1.682", "F -0.677 0.688 2.885", "H 0.224 -1.239 -1.655", "H -1.475 -0.313 0.050", "H 4.044 1.321 -0.349", "H 3.171 0.323 1.815", "H 2.676 2.744 1.243", "H -2.083 -2.433 -1.802", "H -4.003 -1.054 -1.312", "H -3.238 -2.678 0.303", "H -0.643 0.607 1.861"], "the products' complex": ["O 1.589 -2.721 -1.078", "Ge 0.456 -1.365 -0.624", "O -0.519 -1.695 0.878", "Ge 0.220 0.643 -1.982", "Ge -1.112 1.739 1.958", "F 1.855 -0.632 0.492", "F -0.895 -2.264 -1.608", "H 2.445 -2.554 -0.654", "H -2.333 1.198 1.197", "H 1.273 1.703 -1.616", "H -1.190 1.229 -1.780", "H 0.385 0.254 -3.465", "H -1.499 3.042 2.684", "H 0.027 2.026 0.967", "H -0.645 0.702 2.993", "H -0.056 -1.307 1.637"]}, "notes_on_the_results": {"doubts": ["For saddle 2: the surface is so flat that the vibrations don't confirm it as a saddle."]}, "run_times": ["search by a learned potential (OrbMol-v2) plus a model of solvation, 2 runs (13 to 16 atoms): 85 to 912 s each on 16 vCPUs (Intel Xeon).", "convergence of saddles, with the descents to their ends, by B3LYP-D4 in C-PCM water, in PySCF, 6 runs (16 atoms): 433 to 744 s each on 8 vCPUs (AMD EPYC, Intel Xeon).", "relaxation of the lowest candidates by B3LYP-D4 in C-PCM water, in PySCF, 6 runs (16 atoms): 66 to 1,189 s each on 8 vCPUs (AMD EPYC, Intel Xeon).", "vibrations by B3LYP-D4 in C-PCM water, in PySCF, 8 runs (13 to 16 atoms): 180 to 394 s each on 16 vCPUs (AMD EPYC, Intel Xeon).", "def2-TZVPD single points in PySCF, in four functionals in SMD water, and in ωB97M-V also in C-PCM and a vacuum, 15 runs (2 to 16 atoms): 11 to 499 s each on 4 vCPUs (AMD EPYC).", "relaxation of the lowest candidates by B3LYP-D4 in C-PCM water, in PySCF, 6 runs (2 to 13 atoms): 12 to 264 s each on 4 vCPUs (AMD EPYC).", "search by a learned potential (OrbMol-v2) plus a model of solvation, 4 runs (2 to 10 atoms): 11 to 206 s each on 4 vCPUs (AMD EPYC).", "vibrations by B3LYP-D4 in C-PCM water, in PySCF, 4 runs (2 to 10 atoms): 6 to 180 s each on 4 vCPUs (AMD EPYC)."]}